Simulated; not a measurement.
{"material": "amorphous As₂₈Sb₆Te₅₂Se₁₄", "nominal_atomic_percent": {"As": 28.0, "Sb": 6.0, "Se": 14.0, "Te": 52.0}, "how_its_cells_were_made": "A learned potential (a NEP) cooled 6 melts of about 100 atoms (starting temperature 1200 K) at 0.7 K/ps, under 0.3 GPa, and another, PET-MAD, annealed them. VASP, in r²SCAN+rVV10 without spin, then relaxed each glass's atoms and volume at 0 K. The melts were cooled under a load, which was chosen to bring six trial glasses near their measured densities. So fast a quench leaves more disorder than a real glass has, and the composition may really crystallise or unmix.", "cell": "Number 2 of 6. One cell's values scatter about the glass's.", "atoms_in_the_cell": {"As": 28, "Sb": 6, "Se": 14, "Te": 52}, "structure": {"method": "A learned potential's quench, last relaxed in r²SCAN+rVV10 by our DFT code.", "cubic_cell_side_angstrom": 14.923, "positions_angstrom": {"As": [[5.17, 10.8, 8.82], [0.86, 2.55, 3.15], [6.5, 6.63, 5.64], [10.18, 4.18, 13.56], [2.27, 14.88, 13.75], [11.13, 13.08, 8.79], [7.8, 13.52, 8.15], [13.36, 13.53, 7.78], [7.3, 4.66, 6.94], [9.83, 10.48, 14.84], [0.8, 9.98, 1.72], [10.73, 0.64, 8.65], [1.79, 5.01, 10.86], [8.23, 1.01, 8.32], [5.7, 2.66, 4.93], [11.95, 13.27, 14.84], [4.41, 10.94, 12.22], [11.49, 13.26, 11.24], [1.8, 13.73, 9.76], [14.23, 4.69, 10.71], [9.86, 11.08, 2.34], [7.39, 9.35, 13.07], [7.38, 8.12, 7.36], [6.23, 3.77, 9.79], [2.15, 10.06, 3.76], [8.07, 3.18, 14.3], [1.68, 13.9, 3.69], [13.63, 6.8, 9.54]], "Sb": [[11.6, 2.4, 1.76], [4.32, 8.5, 0.06], [0.88, 7.77, 13.15], [1.23, 6.34, 3.55], [8.6, 0.56, 14.4], [0.41, 1.06, 6.86]], "Se": [[5.55, 7.74, 8.8], [1.03, 1.05, 9.51], [1.82, 7.42, 10.74], [12.16, 10.93, 14.45], [2.75, 10.45, 13.93], [3.15, 10.68, 10.21], [11.02, 0.75, 11.04], [14.76, 7.74, 1.78], [2.82, 6.49, 14.38], [10.49, 13.37, 1.91], [7.98, 3.31, 5.07], [5.28, 8.57, 12.19], [1.25, 4.41, 1.72], [1.47, 3.24, 5.35]], "Te": [[14.33, 5.66, 7.19], [8.67, 2.27, 1.81], [8.58, 7.04, 13.23], [12.69, 5.66, 4.34], [3.65, 14.11, 11.64], [4.76, 3.24, 13.89], [14.69, 0.13, 12.94], [6.54, 12.09, 14.87], [9.8, 10.7, 6.4], [6.96, 10.46, 6.11], [14.73, 12.71, 11.25], [14.07, 5.44, 13.22], [8.31, 14.24, 5.55], [11.7, 5.17, 1.74], [5.91, 14.79, 14.83], [5.98, 0.07, 4.32], [2.92, 0.98, 2.43], [14.61, 10.18, 9.43], [5.05, 3.58, 2.5], [14.39, 13.45, 0.9], [2.55, 4.42, 8.4], [8.81, 12.92, 11.55], [12.07, 13.49, 5.48], [11.86, 2.19, 13.91], [11.98, 2.69, 5.46], [3.72, 8.07, 3.07], [12.43, 8.15, 12.09], [9.99, 7.96, 0.55], [3.06, 7.77, 7.21], [13.04, 3.12, 8.0], [2.47, 14.16, 6.16], [4.11, 2.32, 9.3], [8.26, 6.97, 3.77], [0.47, 8.27, 5.98], [14.15, 11.14, 6.9], [3.43, 12.19, 2.72], [10.49, 8.11, 5.8], [8.41, 10.3, 10.81], [10.96, 6.6, 9.97], [12.29, 8.4, 3.61], [7.22, 11.24, 2.48], [5.32, 5.07, 11.89], [7.62, 1.78, 10.87], [5.24, 13.51, 8.4], [11.89, 10.13, 10.16], [9.85, 4.77, 7.69], [13.48, 0.62, 4.26], [6.5, 5.9, 1.72], [13.96, 11.5, 2.92], [9.72, 4.06, 10.86], [2.11, 2.55, 13.48], [3.7, 10.43, 6.66]]}}, "density": {"method": "The volume that VASP's r²SCAN+rVV10 gave after the learned potential's quench.", "known_error": "It was about 4% under the measured density in 32 chalcogenide glasses and films.", "g_per_cm3": 5.28}, "thermal_conductivity": {"method": "Calculated by the harmonic theory of Allen and Feldman, in r²SCAN+rVV10 without spin, by our plane-wave PAW DFT code. That relaxed the cell's atoms again at its volume, to 0.003 eV/Å, and found its force constants by perturbation theory, at 300 eV and Γ. They were interpolated to 4×4×4 wavevectors, with the long-ranged forces of the Born charges. A mode's diffusivity sums its couplings to the others by the heat flux, and we gave that sum's delta function a Gaussian's standard deviation of 0.3 meV, which is four spacings of the lower half of the modes. The modes have Bose–Einstein statistics, and the structure is frozen at every temperature. Anharmonicity, the long free paths of sound waves, any electrons' heat and a film's interfaces are left out.", "known_error": "It usually reads low, and it failed its check on changes. For about 35 chalcogenide glasses and films at room temperature, it gave a median of about 0.75 of the measured value, and 0.6 to 1.15 for eight in ten. Most bulk selenides read about 0.7, as did Ge₂Sb₂Te₅, the best-measured film, while one laboratory's films and two Te-rich glasses mostly read high. It followed the changes among bulk Ge–Ga–Se glasses, but among like tellurides it did worse than assuming none. Other temperatures are unchecked, and many such glasses soften or crystallise below 600 K.", "cautions": ["Some of these results are doubtful; see the notes after them."], "at_300_k_w_per_m_k": 0.137, "along_x_y_and_z_at_300_k_w_per_m_k": [0.135, 0.149, 0.128], "by_temperature_w_per_m_k": {"100 K": 0.13, "150 K": 0.134, "200 K": 0.136, "250 K": 0.137, "300 K": 0.137, "400 K": 0.138, "500 K": 0.138, "600 K": 0.138}, "notes_on_the_results": {"cautions": ["In this cell, some interpolated modes away from Γ are imaginary, and are left out."]}}, "dielectric_response": {"method": "Perturbation theory in r²SCAN+rVV10 by our DFT code, on one shifted k-point, with the ions' part from the harmonic modes at Γ. One soft mode can dominate that part in a cell.", "known_error": "These weren't checked against measurements, and defect levels in a quenched cell's gap can inflate them. In 99 chalcogenide cells the electronic constant was a median 6% above that of a method in VASP, and the static one 9%. In this cell, the program warned that the k-points may be too few for this response.", "electronic_dielectric_constant": 14.7, "static_dielectric_constant": 32.3, "mean_born_charges_e": {"As": 0.98, "Sb": 3.14, "Se": -1.86, "Te": -0.39}}, "run_times": ["r²SCAN+rVV10 relaxation, perturbation theory with a field and Allen–Feldman sums in our DFT code (100 atoms): 3,106 s on 16 vCPUs (AMD EPYC)."]}